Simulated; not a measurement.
{"formula": "Mg4ZnSe5", "space_group": "R3m", "property": "point defect", "of": {"defect": "F on Se's site", "site": ["Se", "3a", 0, 0, 0.7514]}, "method": {"name": "HSE06 supercell at one k-point, with the atoms held where r²SCAN+rVV10 left them after a search in PBEsol, and corrected for its size", "program": "VASP 6.6.1, with our DFT code for the band gap and the permittivities, and pydefect 0.10.1 for the correction", "known_error": "Twenty donors' levels were 0.13 eV from measured ones on average, but the eight deeper than 0.1 eV were 0.3 off and the worst 1.2."}, "notes": ["Only the nearest neighbours are listed, so longer bonds may be left out.", "The remaining notes are on the crystal's structure and ground state.", "The gap in r²SCAN+rVV10 is typically 20 to 30% too narrow, by our tests."], "caution": "Some of these results are doubtful; see the notes after them.", "values": {"host_band_gap_eV": 3.05, "stable_charges": null, "transition_levels": [{"charges": "+1/-1", "above_valence_band_eV": null, "below_conduction_band_eV": null}]}, "structure": {"cell": {"a": 4.146, "c": 50.966}, "sites": [["Mg", "3a", 0, 0, 0], ["Mg", "3a", 0, 0, 0.1979], ["Mg", "3a", 0, 0, 0.4011], ["Mg", "3a", 0, 0, 0.5989], ["Zn", "3a", 0, 0, 0.7994], ["Se", "3a", 0, 0, 0.1475], ["Se", "3a", 0, 0, 0.3508], ["Se", "3a", 0, 0, 0.5486], ["Se", "3a", 0, 0, 0.7514], ["Se", "3a", 0, 0, 0.9497]], "relaxed_in": "r²SCAN+rVV10", "starting_structure": "a calculated one from the Alexandria database"}, "ground_state": {"method": "r²SCAN+rVV10", "program": "our DFT code", "energy_above_hull_meV_per_atom": 30, "magnetic_order": "none"}, "notes_on_the_results": {"notes": ["Charges from +1 to −1 were calculated, in a supercell of 70 atoms whose images lie 11.0 Å apart. There, at one mean-value k-point, away from Γ, VASP relaxed 14 defect structures with PBEsol, and then, with r²SCAN+rVV10, the best at each charge that the defect held. A relaxation stops, often at its first step in the second functional, once it is predicted to gain under 4 meV more in the first or 8 meV in the second, and that gain is counted. One that runs out of steps may have up to 50 meV left. The size correction (after Kumagai and Oba) uses a static permittivity of 7.0 to 7.3 by axis. Of three sites it is on the one that is lowest at a charge of +1, by 0.56 and 0.57 eV in PBEsol. Its other charges were started only there, and on another site its levels may differ. Of the five sites that Se has, only three were calculated.", "VASP then ran HSE06 on four of the defect's structures and on the perfect cell, with the atoms held. Those are the states that were stable in r²SCAN or might become so, and the hybrid hasn't tested any other charge. The valence-band top is the perfect cell's highest level, moved by r²SCAN's step from its k-point to the true top, and the gap of 3.0 eV is HSE06's by our DFT code.", "As the Fermi level rises through the gap, the defect's charge seems to go from +1 to −1. (+1/−1) isn't settled: at a charge of 0, the study in r²SCAN, with self-interaction taken out, traps its electron, and the hybrid binds it less than that study does, and by under 0.6 eV if at all, on a structure from that study. Whatever that state's energy, the charges +1 and −1 cross 2.67 eV above the valence-band top and 0.37 eV below the conduction-band bottom, so the donor level is at least that deep. The charge of −1 may not be stable at all, since the state at a charge of 0 may lie lower.", "Counting from the valence-band top, the study from r²SCAN+rVV10's energies, in the same gap, has (+1/0) at 2.30 eV; (0/−1) unsettled at 2.78 eV. That study's energy at a charge of 0 isn't plain r²SCAN's, whose self-interaction tends to spread a carrier. The trapped electron's energy is taken from its orbital, as calculated in the same structure without that carrier. Not all of that study's levels are settled.", "At a charge of +1, it has 3 Mg at 2.11 to 2.14 Å, where Se had 1 Zn at 2.45 Å and 3 Mg at 2.55 Å (of which 1 Zn is now 3.69 Å away), and lies 0.6 Å off the site. At a charge of −1, it has 3 Mg at 2.02 to 2.05 Å, where Se had 1 Zn at 2.45 Å and 3 Mg at 2.55 Å (of which 1 Zn is now 3.04 Å away), and lies 1.2 Å off the site.", "With self-interaction taken out, the study in r²SCAN traps an electron 0.75 eV from the conduction-band bottom, at a charge of 0. Methods can differ by half an eV or more on such a carrier, even on one structure.", "These further numbers aren't settled. A state at a charge of 0 isn't counted, since a carrier is bound less than in r²SCAN with its self-interaction taken out. If it is counted, then by HSE06's own states, at +1, 0 and −1, the metastable (+1/0) lies 0.29 eV below the conduction-band bottom.", "HSE06 often makes so wide a gap too narrow, by a few tenths of an eV or, in the widest, by over 2 eV, so levels may lie further from one edge or both than is given, and one just inside the true gap may be missed."]}, "run_times": {"this_property": ["Our DFT code, r²SCAN single point, 2 runs (10 atoms): 6 s (49 k-points) and 10 s (196 k-points) on 4 vCPUs (AMD EPYC 9R45).", "Our DFT code, r²SCAN single point with band energies, 3 runs (10 atoms): from 6 s (49 k-points, bands at 3 k-points) to 13 s (49 k-points, bands at 28 k-points) on 4 vCPUs, summing to 28 s.", "Our DFT code, HSE06 single point (10 atoms, 49 k-points): 31 s on 16 vCPUs (Intel Xeon).", "Our DFT code, r²SCAN DFPT Γ-point phonons, permittivity and Born charges with their ground state (10 atoms, 100 k-points, further k-points of its own for the field's response): 3.6 min on 4 vCPUs (Intel Xeon).", "pydefect, finite-size charge corrections, 19 runs: 2 to 3 s each on 4 vCPUs (AMD EPYC), summing to 45 s.", "Its runs, timed or not, include those on the perfect crystal, and the semilocal search for the defect's structures."]}}